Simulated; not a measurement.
{"formula": "Zn2NiO4", "space_group": "Imma", "property": "surface energy and work function", "of": {"face": "(1 0 1)", "terminations": ["Zn, with Zn at 0.69 Å and 4 O at 1.34 Å beneath it as cut", "Zn, with 4 O at 0.65 Å beneath it as cut"]}, "method": {"name": "r²SCAN on a slab", "program": "dft", "known_error": "In our r²SCAN tests on four faces of Fe and Ni, work functions were 0.25 to 1.0 eV too low, and Fe's mean surface energy matched measurement; other magnets' are untested."}, "notes": ["The slab was started in the crystal's magnetic order, and no other was tried at the face.", "The surface stress is rough: in our test on one face of a metal, it went from 0.8 to 1.9 N/m with the mesh and the thickness.", "The cut breaks 16.8 Zn–O (2.00 to 2.15 Å) bonds per nm², for the two new faces together.", "The slab's two sides differ, so its energy and stress are their means, and any pair of numbers is in the order of the terminations.", "The slab's atoms weren't shaken in DFT, so any distortion that orders the orbitals at the face may have been missed. In our tests with a U on six faces whose ions have a choice of orbitals, shaking lowered two surface energies, by 12 and 23%.", "The slab is bare and stoichiometric. A learned potential (PET-OMat) chose its cut and starting positions, from which r²SCAN relaxed it, with its middle held. A reconstruction may have been missed, and no other thickness was tried.", "The remaining notes are on the crystal's structure and ground state.", "Without a U, r²SCAN can turn an insulating oxide or halide with moments into a metal.", "r²SCAN can give a metal moments that are too large, or that the real one lacks, and can choose the wrong order."], "caution": "Some of these results are doubtful; see the notes after them.", "structure": {"cell": {"a": 5.752, "b": 5.781, "c": 8.505}, "sites": [["Zn", "4c", 0.25, 0.25, 0.25], ["Zn", "4e", 0, 0.25, 0.6441], ["Ni", "4a", 0, 0, 0], ["O", "8h", 0, 0.0133, 0.2191], ["O", "8i", 0.2187, 0.25, 0.9981]], "relaxed_in": "r²SCAN", "starting_structure": "a guess, made by putting other elements into another crystal's structure, and relaxing or resizing it with learned potentials", "slab": {"atoms": 42, "thickness_A": 14.3, "surface_cell": {"a": 5.89, "b": 5.89, "gamma": 121.2}}}, "values": {"mean_surface_energy_J_per_m2": 1.38, "work_function_eV": [3.05, 6.82], "mean_tensile_surface_stress_averaged_over_directions_N_per_m": -1.1, "outer_atoms_move_out_from_slab_middle_A": [{"Zn": -0.14}, {"Zn": -0.59}]}, "ground_state": {"method": "r²SCAN", "program": "dft", "energy_above_hull_meV_per_atom": 41, "magnetic_order": "ferromagnetic", "kind_of_order_is_decided_in_this_method": false}, "notes_on_the_results": {"notes": ["In r²SCAN+U (U = 2.4 eV on Ni) the crystal is a metal. Here it's relaxed and cut without the U, which our slabs keep only for closed shells, or for magnets with a clear gap. The slab's d or f electrons may still have settled in other orbitals than the crystal's, which isn't checked directly.", "Another cut of this face gives 1.25 J/m².", "The remaining notes are on the crystal's structure and ground state.", "The magnetic order is undecided, since the lowest states are too close to rank with confidence."]}, "run_times": {"this_property": ["The learned potential PET-OMat, first guess at the structure, which DFT may not use (14 atoms): 13 s on 4 vCPUs (AMD EPYC).", "The learned potential PET-OMat, screening and relaxations of candidate slabs, 3 runs (at most 96 atoms): from 3.8 min (1 face) to 6.6 min (12 faces) on 16 vCPUs (AMD EPYC), summing to 15 min.", "r²SCAN relaxation in a fixed cell, 7 runs (spin-polarised, cell with vacuum): from 2.3 min (42 atoms, 49 k-points, 6 steps) to 11 min (84 atoms, 28 k-points, 7 steps) on 16 vCPUs, summing to 41 min.", "r²SCAN single point, 13 runs (spin-polarised): from 43 s (14 atoms, 1,400 k-points) to 5.4 min (84 atoms, 60 k-points, cell with vacuum) on 16 vCPUs, summing to 36 min.", "Together these used 25 vCPU-hours.", "These runs were for 7 cuts of its faces together."]}}